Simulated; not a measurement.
{"formula": "CsLaPdO3", "space_group": "C2/m", "property": "orbital make-up of the electronic states", "method": {"name": "r²SCAN, with Löwdin's projections of the states", "program": "our DFT code", "known_error": "In our tests on 61 crystals, our DFT code and VASP agreed within 0.05 eV on a centre and 1 point on a share nine times in ten, but another choice of orbitals often changes a share by 10 to 60% of itself, and typically moves a centre by 0.1 eV, or by 0.3 for an early metal's d and 0.7 for a metal's p."}, "notes": ["Our DFT code projects the states on free atoms' orbitals, made orthogonal by Löwdin's method, and our own script averages over energy, so counts and shares are approximate.", "A shell's centre is the mean energy of the middle 80% of its filled states, over all its element's atoms, and its marks are the means around their 10% and 90% points. Its count includes its share of the bonds, so a formally empty shell has one too.", "What a shell has below the lowest energy that is counted, as in the 2s bands of N, O and F, is left out, so its count can be short.", "Energies are from the valence-band top, and states are counted down to −12 eV, or −17 for Cs 5p. A shell may have gaps between its marks, so its centre is a mean and needn't be a level. Weight in a distant band can pull a mark far out, and the centre too.", "The shares of the highest filled and the lowest empty state are means over any states that are degenerate with them. Those within 0.3 eV can differ, since a flatter band nearby can outweigh that state.", "The rest of the states lies in shells that aren't named, such as most elements' outer s, or in no orbital, as between the atoms. Most metals' empty p shells aren't projected on, so their neighbours' counts and shares take in part of that weight.", "The empty d shell of Cs isn't projected on, so the other atoms' shares take in part of that weight.", "The d shell of La is wide enough to take in part of the neighbours' states, so its weight in the filled states can be too high.", "The f shell of La is empty in the free atom, so its count is mixed in from other states, and its weight in the filled states depends much on the projection.", "These states are calculated without spin–orbit coupling, which would split Cs 5p."], "caution": "The crystal's structure or ground state is in some doubt; see the notes after the results.", "structure": {"cell": {"a": 13.595, "b": 4.007, "c": 8.198, "beta": 104.37}, "sites": [["Cs", "4i", 0.1405, 0, 0.0629], ["La", "4i", 0.1493, 0, 0.575], ["Pd", "4i", 0.4901, 0, 0.7023], ["O", "4i", 0.0089, 0, 0.3251], ["O", "4i", 0.3323, 0, 0.6213], ["O", "4i", 0.3556, 0, 0.2429]], "relaxed_in": "r²SCAN", "starting_structure": "a calculated one, made by putting other elements into a structure from the Materials Project or the Crystallography Open Database and relaxing it with the learned potential PET-OMat"}, "values": {"filled_shells": {"Cs 5p": {"electrons_per_atom": 5.9, "centre_eV": -8.46, "lower_mark_eV": -9.2, "upper_mark_eV": -7.5}, "La 5d": {"electrons_per_atom": 1.2, "centre_eV": -3.13, "lower_mark_eV": -5.2, "upper_mark_eV": -1.1}, "La 4f": {"electrons_per_atom": 0.2, "centre_eV": -2.06, "lower_mark_eV": -4.2, "upper_mark_eV": -0.6}, "Pd 4d": {"electrons_per_atom": 8.6, "centre_eV": -2.55, "lower_mark_eV": -5.0, "upper_mark_eV": -0.6}, "O 2p": {"electrons_per_atom": 4.9, "centre_eV": -2.73, "lower_mark_eV": -5.0, "upper_mark_eV": -0.8}}, "shares_within_0.3_eV_of_the_valence_band_top_percent": {"O 2p": 49, "Pd 4d": 45, "La 5d": 2, "the rest": 3}, "shares_within_0.3_eV_of_the_conduction_band_bottom_percent": {"Pd 4d": 54, "O 2p": 25, "La 5d": 2, "La 4f": 1, "the rest": 17}, "shares_of_the_highest_filled_state_percent": {"O 2p": 50, "Pd 4d": 44, "La 5d": 2, "the rest": 4}, "shares_of_the_lowest_empty_state_percent": {"Pd 4d": 57, "O 2p": 21, "La 4f": 2, "La 5d": 2, "the rest": 19}}, "ground_state": {"method": "r²SCAN", "program": "our DFT code", "energy_above_hull_meV_per_atom": 0, "magnetic_order": "none"}, "notes_on_the_results": {"notes": ["The highest energy at which Cs 5p holds most of the states is −7.80 eV, and the next band begins 1.05 eV above that.", "The remaining notes are on the crystal's structure and ground state.", "In our tests on compounds of Rh, Ir, Pd, Pt or Au with oxygen or a halogen, so narrow a gap in r²SCAN was typically 45 to 65% narrower than HSE06's, which may itself be too wide."]}, "run_times": {"this_property": ["Our DFT code, r²SCAN single point with density of states (12 atoms, 256 k-points, 1,575-point k-mesh for the density of states): 53 s on 16 vCPUs (Intel Xeon)."]}}